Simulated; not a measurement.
{"formula": "Zr3Rh4", "space_group": "R-3", "property": "plasma frequency and Fermi velocity", "method": {"name": "r²SCAN", "program": "The DFT code and BoltzTraP2 26.3.1", "known_error": "In our tests on 28 metals, its plasma frequencies missed the measured ones by 13% in the median and were mostly too high, most of all in the magnets Fe and FeSn, at 1.7 and 2.6 times the measured."}, "notes": ["BoltzTraP2 interpolated the bands from 442 irreducible k-points. The sums over the Fermi surface are at 300 K, without spin–orbit coupling. The plasma frequency is Drude's, unscreened. All electrons are taken to have one mean free path λ, which isn't calculated. Correlations that make electrons heavier are left out."], "values": {"plasma_frequency_eV": 2.45, "rms_fermi_velocity_1e5_m_per_s": 2.49, "resistivity_times_mean_free_path_1e-16_ohm_m2": 22.7, "lowest_plasma_frequency_eV": 2.38, "highest_plasma_frequency_eV": 2.57, "resistivity_times_mean_free_path_along_best_axis_1e-16_ohm_m2": 21.8, "resistivity_times_mean_free_path_along_worst_axis_1e-16_ohm_m2": 23.1}, "structure": {"cell": {"a": 12.176, "c": 5.569}, "sites": [["Zr", "18f", 0.038, 0.2153, 0.2273], ["Rh", "3a", 0, 0, 0], ["Rh", "3b", 0, 0, 0.5], ["Rh", "18f", 0.0432, 0.2522, 0.716]], "relaxed_in": "r²SCAN", "starting_structure": "a calculated one from the Materials Cloud three-dimensional crystals database, as copied in the data set Massive Atomic Diversity"}, "ground_state": {"method": "r²SCAN", "program": "dft", "energy_above_hull_meV_per_atom": 0, "magnetic_order": "none"}, "notes_on_the_results": {"notes": ["The plasma frequency is 2.38 eV in the ab plane and 2.57 along c, with a root mean square of 2.45.", "The resistivity times λ is 23.1 × 10⁻¹⁶ Ω m² in the ab plane and 21.8 along c, with a harmonic mean of 22.7."]}, "run_times": {"this_property": ["r²SCAN single point with band energies, 5 runs (14 atoms, 200 k-points): from 10 s (bands at 62 k-points) to 24 s (bands at 442 k-points) on 16 vCPUs (AMD EPYC), summing to 86 s.", "BoltzTraP2, band interpolation and Boltzmann transport, 3 runs (14 atoms, 8 bands): from 3 s (62 irreducible k-points) to 4 s (442 irreducible k-points) on 4 vCPUs (AMD EPYC), summing to 10 s.", "Together these used 24 vCPU-minutes."]}}